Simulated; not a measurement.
{"formula": "Sr4Se3S", "space_group": "P4/mmm", "property": "self-trapping of a carrier as a small polaron", "of": {"carrier": "electron"}, "method": {"name": "r²SCAN+rVV10 supercell at one k-point, searched from several distortions in PBEsol, with the carrier's self-interaction avoided by taking its energy from an orbital of the distorted, neutral cell and its forces from a run with a twentieth of it", "program": "VASP 6.6.1, with our DFT code for the permittivities", "known_error": "In 34 cases in oxides and halides, of which only three were free holes, it agreed with measurement on whether a carrier traps itself."}, "notes": ["A starting distortion around a single atom was calculated for Sr, and for no other element.", "Only a few of the crystal's bonds and sites were distorted, so a trap elsewhere isn't ruled out.", "The remaining notes are on the crystal's structure and ground state.", "The gap in r²SCAN+rVV10 is typically 20 to 30% too narrow, by our tests."], "caution": "Some of these results are doubtful; see the notes after them.", "structure": {"cell": {"a": 4.377, "c": 12.371}, "sites": [["Sr", "1a", 0, 0, 0], ["Sr", "1b", 0, 0, 0.5], ["Sr", "2h", 0.5, 0.5, 0.2549], ["Se", "1c", 0.5, 0.5, 0], ["Se", "2g", 0, 0, 0.2516], ["S", "1d", 0.5, 0.5, 0.5]], "relaxed_in": "r²SCAN+rVV10", "starting_structure": "a calculated one from the Open Quantum Materials Database"}, "values": {"trapping_energy_eV": 0.0}, "ground_state": {"method": "r²SCAN+rVV10", "program": "our DFT code", "energy_above_hull_meV_per_atom": 8, "magnetic_order": "none"}, "notes_on_the_results": {"notes": ["The supercell has 48 atoms, and its images lie 9.8 Å apart. In that cell, at one mean-value k-point, away from Γ, VASP relaxed three starting distortions with PBEsol, in which none bound the electron, and then the likeliest of them with r²SCAN+rVV10. In r²SCAN+rVV10, at that k-point, the undistorted cell's lowest empty orbital is 84% on Sr and 14% on Se, counting only what lies within spheres about the atoms, which would miss much of it if it is s-like.", "No self-trapped electron was found. From the likeliest starting structure it spread too far to count as localised in both functionals, even when the forces that it exerts on the atoms were artificially increased. So the trapping energy is given as 0. A large polaron, wider than the cell, isn't ruled out.", "Another form of this crystal is 4 meV per atom lower, so this one may be unstable to a distortion that this supercell can't hold."]}, "run_times": {"this_property": ["Our DFT code, r²SCAN single point, 2 runs (8 atoms): 12 s (36 k-points) and 19 s (144 k-points) on 4 vCPUs (Intel Xeon).", "Our DFT code, r²SCAN single point with band energies, 2 runs (8 atoms, 36 k-points): 10 s (bands at 8 k-points) and 16 s (bands at 40 k-points) on 4 vCPUs (Intel Xeon).", "Our DFT code, r²SCAN DFPT Γ-point phonons, permittivity and Born charges with their ground state (8 atoms, 72 k-points, further k-points of its own for the field's response): 55 s on 16 vCPUs (Intel Xeon)."]}}